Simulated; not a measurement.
{"formula": "NaSbS2", "space_group": "C2/c", "property": "elastic stiffness", "method": {"name": "r²SCAN, from the stresses under strains of about 1% with the atoms relaxed, at 0 K", "program": "dft", "known_error": "In our tests of r²SCAN on semiconductors and insulators without moments, the bulk modulus was typically 6% from the measured one (167 crystals), and the shear modulus 4%, mostly too high (57)."}, "notes": ["The constants are the independent ones, in Voigt's notation, with x along a and y in the plane of a and b.", "The first three moduli are a polycrystal's, as Hill's means of Reuss's and Voigt's bounds, and they give the sound speeds and the Debye temperature. The hydrostatic bulk modulus is a single crystal's, in the limit of zero pressure. The minimum conductivity is Cahill's estimate of what vibrations alone would carry in the same solid fully disordered, at high temperature, and isn't the crystal's.", "An elastically stable crystal can still have unstable vibrations.", "The values leave out spin–orbit coupling.", "The remaining notes are on the crystal's structure and ground state.", "The gap in r²SCAN is typically 20 to 30% too narrow, by our tests."], "values": {"bulk_modulus_GPa": 26.5, "shear_modulus_GPa": 15.9, "young_modulus_GPa": 39.8, "poisson_ratio": 0.25, "elastically_stable": true, "elastic_constants_GPa": {"C11": 43.2, "C12": 15.9, "C13": 23.4, "C22": 35.1, "C23": 7.9, "C33": 82.0, "C44": 8.9, "C55": 21.6, "C66": 19.7, "C15": -4.6, "C25": 0.5, "C35": -9.8, "C46": -0.4}, "density_g_per_cm3": 3.56, "hydrostatic_bulk_modulus_GPa": 24.6, "bulk_modulus_bounds_GPa": [24.6, 28.3], "shear_modulus_bounds_GPa": [14.3, 17.6], "universal_anisotropy_index": 1.3, "bulk_over_shear_modulus": 1.66, "young_moduli_along_x_y_z_GPa": [30.8, 29.0, 66.8], "linear_compressibilities_along_x_y_z_per_TPa": [11.8, 21.4, 7.4], "longitudinal_sound_speed_km_per_s": 3.66, "transverse_sound_speed_km_per_s": 2.12, "mean_sound_speed_km_per_s": 2.35, "debye_temperature_K": 241, "minimum_lattice_thermal_conductivity_W_per_m_K": 0.52}, "measured": ["Measured on NaSbS2 (β, NaCl type, high-temperature modification, Fm-3m): density 3.54 g/cm³ (directly measured, not X-ray density).", "Measured on NaSbS2 (β, NaCl type, high-temperature modification, Fm-3m): density 3.6 g/cm³ (X-ray density)."], "structure": {"cell": {"a": 8.285, "b": 8.328, "c": 6.863, "beta": 124.58}, "sites": [["Na", "4e", 0, 0.1343, 0.25], ["Sb", "4e", 0, 0.6015, 0.25], ["S", "8f", 0.2213, 0.4114, 0.2407]], "relaxed_in": "r²SCAN", "starting_structure": "a measured one from the Crystallography Open Database"}, "ground_state": {"method": "r²SCAN", "program": "dft", "energy_above_hull_meV_per_atom": 0, "magnetic_order": "none"}, "notes_on_the_results": {"notes": ["The remaining notes are on the crystal's structure and ground state.", "The crystal's relaxation began in space group P-1 with 8 atoms in the primitive cell, and ended within 0.03 Å of the higher symmetry of space group C2/c."]}, "run_times": {"this_property": ["r²SCAN relaxation in a fixed cell for the elastic constants, 10 runs (8 atoms, 100 k-points): from 7 s (5 steps) to 13 s (6 steps) on 16 vCPUs (AMD EPYC), summing to 84 s.", "r²SCAN relaxation in a fixed cell for the elastic constants, 3 runs (8 atoms, 100 k-points): from 15 s (4 steps) to 41 s (5 steps) on 4 vCPUs, summing to 75 s.", "Together these used 27 vCPU-minutes."]}}